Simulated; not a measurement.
{"formula": "CaSn2Se3", "space_group": "Immm", "property": "dielectric response", "method": {"name": "r²SCAN perturbation theory for the field, and r²SCAN+rVV10 finite displacements for the vibrations, at 0 K", "program": "dft", "known_error": "In our tests against measurements, in r²SCAN, electronic permittivities of main-group and closed-shell compounds were typically 4% too high (65 crystals)."}, "notes": ["In our tests on crystals that have gaps under 1.5 eV and no Pb or Bi, the electronic permittivity was up to 40% off.", "The indices and the reflectance, at normal incidence, hold well below the gap and above the vibrations, and the polarisability is by Clausius and Mossotti's relation. A single permittivity is a mean over directions, and the single index and the reflectance follow from the mean electronic permittivity. The principal indices are listed lowest first, and the birefringence is their spread.", "Tensors have x along a and y in the plane of a and b, and a Born tensor is that of the atom at its site's listed position, with a row for each direction of the field. An element's sites are numbered in the structure's order.", "The listed frequencies are harmonic, at Γ and transverse, with each degenerate set given once. Stability away from Γ wasn't calculated.", "The values leave out spin–orbit coupling."], "caution": "Some of these results are doubtful; see the notes after them.", "structure": {"cell": {"a": 4.226, "b": 5.968, "c": 12.741}, "sites": [["Ca", "2a", 0, 0, 0], ["Sn", "4i", 0, 0, 0.3342], ["Se", "2d", 0.5, 0, 0.5], ["Se", "4j", 0.5, 0, 0.1629]], "relaxed_in": "r²SCAN+rVV10", "starting_structure": "a calculated one from the Alexandria database"}, "values": {"static_permittivity": null, "electronic_permittivity": 16.2, "ionic_permittivity": null, "refractive_index": 4.03, "principal_refractive_indices": [3.555, 3.703, 4.722], "birefringence": 1.167, "reflectance_below_the_gap": 0.363, "electronic_polarisability_Å3_per_formula_unit": 32.0, "static_permittivity_tensor": null, "electronic_permittivity_tensor": [[13.7, 0, 0], [0, 22.3, 0], [0, 0, 12.6]], "born_charges_e": [{"site": "Ca", "mean": 2.28, "tensor": [[2.25, 0, 0], [0, 1.63, 0], [0, 0, 2.95]]}, {"site": "Sn", "mean": 5.08, "tensor": [[4.97, 0, 0], [0, 6.09, 0], [0, 0, 4.16]]}, {"site": "Se1", "mean": -3.48, "tensor": [[-4.73, 0, 0], [0, -1.74, 0], [0, 0, -3.97]]}, {"site": "Se2", "mean": -4.47, "tensor": [[-3.74, 0, 0], [0, -6.04, 0], [0, 0, -3.65]]}], "infrared_active_frequencies_cm-1": [1, 42, 87, 88, 111, 127, 175, 184, 192], "permittivity_that_each_adds": null, "other_optical_frequencies_cm-1": [22, 59, 69, 109, 114, 136], "highest_polar_longitudinal_frequency_cm-1": 219}, "ground_state": {"method": "r²SCAN+rVV10", "program": "dft", "energy_above_hull_meV_per_atom": 54, "magnetic_order": "none"}, "notes_on_the_results": {"notes": ["The least direct gap is only 0.78 eV in r²SCAN+rVV10, whose gaps are usually too narrow, so the electronic permittivity and the figures that grow with it may be too large. In our tests r²SCAN's ε∞ was 7% above measurement in GaAs, but 29% in Cu₂O, whose band edge has d states.", "The static permittivity is too unsure to count as a result. A polar vibration, at 1 cm⁻¹, is too near zero to tell whether the crystal would distort, since for such a vibration a real frequency under 20 cm⁻¹ can't be told from an imaginary one. As calculated, the static permittivity would be 156 along a, 646491 along b and 46.9 along c, with a mean of 215565. The polar vibrations' mean frequency, weighted by what each adds and taken over inverse squares, is only roughly 1 cm⁻¹.", "The lowest optical vibration's kinetic energy is 55% Se and 44% Sn, and the highest one's 86% Ca and 11% Se.", "The structure's symmetry forbids piezoelectricity.", "The remaining notes are on the crystal's structure and ground state.", "At its size, the gap in r²SCAN+rVV10 is typically 20 to 40% too narrow, by our tests, and can be under half the real one."]}, "run_times": {"this_property": ["r²SCAN+rVV10 finite-difference Γ-point phonons with their ground state, 2 runs (6 atoms): 82 s (960 k-points) and 92 s (243 k-points) on 16 vCPUs.", "r²SCAN DFPT permittivity and Born charges with their ground state (6 atoms, 243 k-points, 576-point k-mesh for the density and further k-points of its own for the field's response): 26 s on 16 vCPUs (AMD EPYC).", "Together these used 53 vCPU-minutes."]}}